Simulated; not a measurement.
{"formula": "KAcCu2H6", "space_group": "C2/c", "property": "electric field gradients and quadrupole couplings", "method": {"name": "r²SCAN", "program": "dft", "known_error": "In our tests on 74 crystals, 83 quadrupole couplings of various elements lay typically 10% from the measured ones, and within 25% four times in five, though small ones can be far off."}, "notes": ["The gradients are for atoms at rest. Vzz is the tensor's principal value of largest size. A coupling is the size of eQVzz/h, for the isotope's tabulated quadrupole moment Q (Stone, IAEA, INDC(NDS)-0833, 2021). A site's number counts its element's sites in the structure's order.", "We haven't compared a gradient at Ac with measurement, so the known error doesn't cover it.", "Our tests had no ²H.", "The values leave out spin–orbit coupling.", "The remaining notes are on the crystal's structure and ground state.", "The gap in r²SCAN is typically 20 to 30% too narrow, by our tests."], "values": {"sites": {"K": {"Vzz_1e21_V_per_m2": 0.91, "asymmetry": 0.25, "isotope": "39K", "quadrupole_coupling_size_MHz": 1.32, "highest_NQR_line_MHz": 0.667}, "Ac": {"Vzz_1e21_V_per_m2": -26.7, "asymmetry": 0.3}, "Cu": {"Vzz_1e21_V_per_m2": 7.57, "asymmetry": 0.33, "Vzz_axis": "at 89° to the line to its nearest atom, an H", "isotope": "63Cu", "quadrupole_coupling_size_MHz": 40.2, "highest_NQR_line_MHz": 20.5}, "H1": {"Vzz_1e21_V_per_m2": -0.35, "asymmetry": 0.06, "isotope": "2H", "quadrupole_coupling_size_MHz": 0.024, "highest_NQR_line_MHz": 0.018}, "H2": {"Vzz_1e21_V_per_m2": 0.63, "asymmetry": 0.4, "isotope": "2H", "quadrupole_coupling_size_MHz": 0.043, "highest_NQR_line_MHz": 0.037}, "H3": {"Vzz_1e21_V_per_m2": 0.8, "asymmetry": 0.05, "isotope": "2H", "quadrupole_coupling_size_MHz": 0.055, "highest_NQR_line_MHz": 0.042}}}, "structure": {"cell": {"a": 8.189, "b": 8.476, "c": 8.666, "beta": 102.3}, "sites": [["K", "4e", 0, 0.0818, 0.25], ["Ac", "4e", 0, 0.5741, 0.25], ["Cu", "8f", 0.2252, 0.3417, 0.0958], ["H", "8f", 0.102, 0.2134, 0.9713], ["H", "8f", 0.1622, 0.4862, 0.5341], ["H", "8f", 0.2531, 0.3227, 0.2793]], "relaxed_in": "r²SCAN", "starting_structure": "a calculated one from the Alexandria database"}, "ground_state": {"method": "r²SCAN", "program": "dft", "energy_above_hull_meV_per_atom": 33, "magnetic_order": "none"}, "notes_on_the_results": {"notes": ["By Löwdin's projections, Cu's d orbitals hold 9.73 electrons, and dxy + dx²−y² − (dxz + dyz)/2 − dz² is −0.03, with z along the axis of Vzz. These counts move charge from anions to cations, so they compare only between sites with like neighbours, and to about 0.03 electron. A positive imbalance makes Vzz more positive, but uneven p orbitals, which aren't counted, often outweigh it."]}, "run_times": {"this_property": ["r²SCAN single point with electric field gradients (20 atoms, 147 k-points): 14 s on 16 vCPUs (Intel Xeon).", "r²SCAN single point (20 atoms, 147 k-points): 12 s on 16 vCPUs (Intel Xeon).", "Together these used 6.9 vCPU-minutes."]}}